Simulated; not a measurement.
{"formula": "RbPbNbO4", "space_group": "P2_1/m", "property": "effective masses", "method": {"name": "r²SCAN without spin–orbit coupling or phonons, as the bare bands' conductivity masses, averaged over each edge's carriers at 300 K", "program": "The DFT code and BoltzTraP2 26.3.1", "known_error": "We have no test on bands as narrow as its holes', whose masses depend strongly on the functional, and whose real carriers often hop as small polarons, while in our tests the electrons' masses of 12 semiconductors were 8% off HSE06's."}, "notes": ["A carrier's mass is the harmonic mean over directions.", "The distance to the next band is the least at one k-point, among the states within 0.1 eV of the edge.", "Spin–orbit coupling on its heavy atoms can change the masses markedly.", "Values are capped at 50 mₑ. A heavier mass is only rough, and the interpolation's noise can make it far too light.", "Coordinates of k are in the reciprocal axes of the conventional cell.", "The remaining notes are on the crystal's structure and ground state.", "In a wide-gap oxide of Ti, V, Nb, Ta, Mo or W, the gap in r²SCAN is typically 0 to 15% below the measured edge of absorption, by our tests.", "With spin–orbit coupling a gap in r²SCAN is usually too narrow, so it needn't be nearer the real one than the gap without."], "values": {"electron_mass_mₑ": 0.95, "electron_masses_by_direction_mₑ": {"along a": 0.59, "along b": 0.68, "normal to the ab plane": "over 50"}, "electron_density_of_states_mass_mₑ": 3.3, "effective_density_of_conduction_states_at_300_K_per_cm3": 1.5e+20, "conduction_bottom_at": "near k = (0.5, 0.25, 0)", "distance_to_the_next_conduction_band_eV": 0.38, "hole_mass_mₑ": 3.4, "hole_masses_by_direction_mₑ": {"at 7° from a": 1.6, "at 7° from the normal to the ab plane": 8.8, "along b": 8.8}, "hole_density_of_states_mass_mₑ": 4.5, "effective_density_of_valence_states_at_300_K_per_cm3": 2.4e+20, "valence_top_at": "zone-boundary point k = (0.5, 0, 0)", "distance_to_the_next_valence_band_eV": 0.01}, "structure": {"cell": {"a": 6.754, "b": 6.299, "c": 8.054, "beta": 115.2}, "sites": [["Rb", "2e", 0.1957, 0.25, 0.465], ["Pb", "2e", 0.3319, 0.25, 0.0536], ["Nb", "2e", 0.7831, 0.25, 0.7941], ["O", "2e", 0.9349, 0.25, 0.6574], ["O", "2e", 0.9896, 0.25, 0.0391], ["O", "4f", 0.398, 0.5097, 0.2576]], "relaxed_in": "r²SCAN", "starting_structure": "a calculated one from the Alexandria database"}, "ground_state": {"method": "r²SCAN", "program": "dft", "energy_above_hull_meV_per_atom": 81, "magnetic_order": "none"}, "notes_on_the_results": {"notes": ["Electrons, whose edge lies at a point near k = (0.5, 0.25, 0): 0.59 mₑ along a, 0.68 along b and 60 normal to the ab plane, with a harmonic mean of 0.95. Their density-of-states mass, with all bands and valleys, is 3.27 mₑ. At the edge's own wavevector, the next band lies 0.69 eV higher. Among the states within 0.1 eV of the edge, that vertical distance falls to about 0.38 eV."]}, "run_times": {"this_property": ["r²SCAN single point with band energies, 6 runs (14 atoms, 30 k-points): from 8 s (bands at 53 k-points) to 27 s (bands at 320 k-points) on 16 vCPUs (Intel Xeon), summing to 93 s.", "r²SCAN single point with band energies (14 atoms, 30 k-points, bands at 1 k-point): 11 s on 4 vCPUs (Intel Xeon).", "BoltzTraP2, band interpolation and Boltzmann transport (14 atoms, 5 bands, 703 irreducible k-points): 22 s on 4 vCPUs (Intel Xeon).", "Together these used 27 vCPU-minutes."]}}